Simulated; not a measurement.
{"formula": "RuGa", "space_group": "Pm-3m", "property": "surface energy and work function", "of": {"face": "(1 1 1)", "terminations": ["Ga, with Ru at 0.87 Å beneath it as cut", "Ru, with Ga at 0.87 Å beneath it as cut"]}, "method": {"name": "r²SCAN on a slab", "program": "dft", "known_error": "In our r²SCAN tests, work functions were 0.2 eV too low on average and up to 0.7 (37 faces of 16 crystals), and five elements' mean surface energies within 21% of measurement; compounds' are untested."}, "notes": ["The surface stress is rough: in our test on one face of a metal, it went from 0.8 to 1.9 N/m with the mesh and the thickness.", "The cut breaks 38.5 Ru–Ga (2.60 Å), 19.3 Ga–Ga (3.00 Å) and 19.3 Ru–Ru (3.00 Å) bonds per nm², for the two new faces together.", "The slab's two sides differ, so its energy and stress are their means, and any pair of numbers is in the order of the terminations.", "The slab is bare and stoichiometric. A learned potential (PET-OMat) chose its cut and starting positions, from which r²SCAN relaxed it, with its middle held. A reconstruction may have been missed, and no other thickness was tried."], "caution": "The crystal's structure or ground state is in some doubt; see the notes after the results.", "structure": {"cell": {"a": 2.998}, "sites": [["Ru", "1a", 0, 0, 0], ["Ga", "1b", 0.5, 0.5, 0.5]], "relaxed_in": "r²SCAN", "starting_structure": "a measured one from the Crystallography Open Database", "slab": {"atoms": 18, "thickness_A": 15.6, "surface_cell": {"a": 4.24, "b": 4.24, "gamma": 60.0}}}, "values": {"mean_surface_energy_J_per_m2": 2.47, "work_function_eV": [4.79, 4.65], "mean_tensile_surface_stress_averaged_over_directions_N_per_m": 1.8, "outer_atoms_move_out_from_slab_middle_A": [{"Ga": -0.07}, {"Ru": -0.27}]}, "ground_state": {"method": "r²SCAN", "program": "dft", "energy_above_hull_meV_per_atom": 5, "magnetic_order": "none"}, "notes_on_the_results": {"notes": ["Another cut of this face gives 2.23 J/m².", "The remaining notes are on the crystal's structure and ground state.", "Learned potentials relaxed some other structures of this formula and put them higher, and DFT didn't calculate them, so one may still be lower."]}, "run_times": {"this_property": ["The learned potential PET-OMat, first guess at the structure, which DFT may not use (2 atoms): 6 s on 4 vCPUs (Intel Xeon).", "The learned potential PET-OMat, screening and relaxations of candidate slabs, 3 runs (at most 112 atoms): from 24 s (1 face) to 66 s (7 faces) on 16 vCPUs, summing to 1.9 min.", "r²SCAN relaxation in a fixed cell (14 atoms, 117 k-points, cell with vacuum, 4 steps): 37 s on 4 vCPUs (Intel Xeon 6975P-C).", "r²SCAN relaxation in a fixed cell, 4 runs (cell with vacuum): from 12 s (20 atoms, 81 k-points, 4 steps) to 43 s (20 atoms, 81 k-points, 5 steps) on 16 vCPUs (AMD EPYC), summing to 1.8 min.", "r²SCAN single point, 5 runs: from 16 s (2 atoms, 7,657 k-points) to 48 s (4 atoms, 3,952 k-points) on 4 vCPUs (AMD EPYC), summing to 2.5 min.", "r²SCAN single point, 4 runs (cell with vacuum): from 19 s (20 atoms, 169 k-points) to 61 s (36 atoms, 104 k-points) on 16 vCPUs (AMD EPYC), summing to 2.3 min.", "Together these used 1.8 vCPU-hours.", "These runs were for 5 cuts of its faces together."]}}